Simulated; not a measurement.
{"formula": "MgCdTe2", "space_group": "R3m", "property": "point defect", "of": {"defect": "Mg on Cd's site"}, "method": {"name": "HSE06 supercell at one k-point, with the atoms held where r²SCAN+rVV10 left them after a search in PBEsol, and corrected for its size", "program": "VASP 6.6.1, with our DFT code for the band gap and the permittivities, and pydefect 0.10.1 for the correction", "known_error": "This sort of defect wasn't checked systematically, but donors' levels deeper than 0.1 eV were 0.3 eV from measured ones on average, and anion vacancies' 0.5 eV."}, "notes": ["Charges from +2 to −2 were calculated, in a supercell of 48 atoms whose images lie 12.1 Å apart. There, at one mean-value k-point, away from Γ, VASP relaxed 15 defect structures with PBEsol, and then, with r²SCAN+rVV10, the best at each charge that the defect held. A relaxation stops, often at its first step in the second functional, once it is predicted to gain under 4 meV more in the first or 8 meV in the second, and that gain is counted. One that runs out of steps may have up to 50 meV left. The size correction (after Kumagai and Oba) uses a static permittivity of 8.6 to 8.7 by axis.", "An electron that might trap itself beside it wasn't sought. Places off the site weren't searched at a charge of 0, and so small an ion may lie lower at one. Only the nearest neighbours are listed, so longer bonds may be left out.", "The remaining notes are on the crystal's structure and ground state.", "The gap in r²SCAN+rVV10 is typically 20 to 30% too narrow, by our tests.", "With spin–orbit coupling a gap in r²SCAN+rVV10 is usually too narrow, so it needn't be nearer the real one than the gap without."], "values": {"host_band_gap_eV": 2.22, "stable_charges": [0], "transition_levels": []}, "structure": {"cell": {"a": 4.585, "c": 22.399}, "sites": [["Mg", "3a", 0, 0, 0], ["Cd", "3a", 0, 0, 0.4986], ["Te", "3a", 0, 0, 0.3725], ["Te", "3a", 0, 0, 0.8755]], "relaxed_in": "r²SCAN+rVV10", "starting_structure": "a calculated one from the Alexandria database"}, "ground_state": {"method": "r²SCAN+rVV10", "program": "our DFT code", "energy_above_hull_meV_per_atom": 2, "magnetic_order": "none"}, "notes_on_the_results": {"notes": ["VASP then ran HSE06 on one of the defect's structures and on the perfect cell, with the atoms held. Those are the states that were stable in r²SCAN or might become so, and the hybrid hasn't tested any other charge. The valence-band top is the perfect cell's highest level, moved by r²SCAN's step from its k-point to the true top, and the gap of 2.2 eV is HSE06's by our DFT code. These values leave out spin–orbit coupling, which narrows the ground state's gap by 0.26 eV.", "The defect is neutral at every Fermi level, with no level found in the gap. No positive state was found to be stable in the gap. No negative state was found to be stable in the gap.", "Counting from the valence-band top, the study from r²SCAN+rVV10's energies, in the same gap, has no level in the gap.", "At a charge of 0, it has 4 Te at 2.80 Å, where Cd had 4 Te at 2.82 Å."]}, "run_times": {"this_property": ["Our DFT code, r²SCAN single point, 2 runs (4 atoms): 4 s (64 k-points) and 8 s (256 k-points) on 4 vCPUs (AMD EPYC).", "Our DFT code, r²SCAN single point with band energies, 3 runs (4 atoms): from 4 s (196 k-points, bands at 4 k-points) to 11 s (64 k-points, bands at 68 k-points) on 4 vCPUs (AMD EPYC), summing to 20 s.", "Our DFT code, HSE06 single point (4 atoms, 64 k-points): 15 s on 16 vCPUs (AMD EPYC).", "Our DFT code, r²SCAN DFPT Γ-point phonons, permittivity and Born charges with their ground state (4 atoms, 108 k-points, 500-point k-mesh for the density and further k-points of its own for the field's response): 48 s on 4 vCPUs (AMD EPYC).", "pydefect, finite-size charge corrections, 14 runs: 2 to 3 s each on 4 vCPUs (AMD EPYC), summing to 30 s.", "Its runs, timed or not, include those on the perfect crystal, and the semilocal search for the defect's structures."]}}